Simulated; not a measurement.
{"formula": "CeCr2Si2C", "space_group": "P4/mmm", "property": "magnetocrystalline anisotropy and orbital moments", "method": {"name": "r²SCAN with spin–orbit coupling, by second variation with a local stand-in for r²SCAN's exchange–correlation kernel in the spins' response", "program": "dft", "known_error": "On 20 ferromagnetic metals in our tests, given their measured structures and orders, it had the measured easy direction for 15 and the anisotropy constant within a factor of two for 10, but another order can reverse its sign."}, "notes": ["None of the figures below is given as a value, since its Ce has a 4f moment, which semilocal functionals spread into a band, so that in our tests on CeRh₃B₂ and CePd₂Al₃, of three such metals, PBE's easy direction was wrong.", "The finest k-mesh has 4,000 points, with 59 empty bands and a smearing of 0.1 eV.", "The remaining notes are on the crystal's structure and ground state.", "r²SCAN leaves the 4f electron of trivalent Ce at the Fermi level, which can make an insulator a metal. A partly filled 4f shell has several states in r²SCAN, and a calculation can end in one that is up to 0.1 eV per atom above the lowest.", "r²SCAN can give a metal moments that are too large, or that the real one lacks, and can choose the wrong order."], "structure": {"cell": {"a": 3.979, "c": 5.407}, "sites": [["Ce", "1a", 0, 0, 0], ["Cr", "2e", 0, 0.5, 0.5], ["Si", "2h", 0.5, 0.5, 0.2199], ["C", "1b", 0, 0, 0.5]], "relaxed_in": "r²SCAN", "starting_structure": "a measured one from the Crystallography Open Database"}, "values": {"anisotropy_constant_MJ_per_m3": null}, "ground_state": {"method": "r²SCAN", "program": "dft", "energy_above_hull_meV_per_atom": 0, "magnetic_order": "ferromagnetic"}, "notes_on_the_results": {"notes": ["Spin–orbit coupling is added to the collinear state by second variation. In r²SCAN the spin moments within atomic spheres are Ce 0.35, Cr 1.48, Si −0.07, C −0.21 μB. The net spin moment gives μ₀M = 0.50 T. The magnetic atoms are taken to be those of Cr.", "The spins come out lying in the plane at right angles to c. Along c they cost 0.003 meV per magnetic atom more, so K = −0.010 MJ/m³, to within about 0.263 from the k-points and their smearing.", "Orbital moments within atomic spheres, in second variation, with the spins along c and then along a, and positive where parallel to the atom's spin: Ce −0.187 and −0.166; Cr 0.018 and −0.012 μB."]}, "run_times": {"this_property": ["r²SCAN single point with force-theorem magnetic anisotropy (6 atoms, 500 k-points, spin-polarised): 54 s on 4 vCPUs (AMD EPYC).", "r²SCAN single point with force-theorem magnetic anisotropy (6 atoms, 500 k-points, 4,000-point k-mesh for the non-self-consistent bands, spin-polarised): 56 s on 16 vCPUs (AMD EPYC).", "pymatgen, Ewald sums of magnetic dipoles: 1 s on 4 vCPUs (AMD EPYC).", "Together these used 19 vCPU-minutes."]}}